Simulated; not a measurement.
{"formula": "K4Pu3TiSe8", "space_group": "R-3m", "property": "orbital make-up of the electronic states", "method": {"name": "r²SCAN+rVV10, with Löwdin's projections of the states", "program": "our DFT code", "known_error": "In our tests on 61 crystals, our DFT code and VASP agreed within 0.05 eV on a centre and 1 point on a share nine times in ten, but another choice of orbitals often changes a share by 10 to 60% of itself, and typically moves a centre by 0.1 eV, or by 0.3 for an early metal's d and 0.7 for a metal's p."}, "notes": ["Our DFT code projects the states on free atoms' orbitals, made orthogonal by Löwdin's method, and our own script averages over energy, so counts and shares are approximate.", "A shell's centre is the mean energy of the middle 80% of its filled states, over all its element's atoms, and its marks are the means around their 10% and 90% points. Its count includes its share of the bonds, so a formally empty shell has one too.", "Energies are from the valence-band top, and states are counted down to −12 eV, or −17 for K 3p, Pu 6d, Ti 3d and Se 4p. A shell may have gaps between its marks, so its centre is a mean and needn't be a level. Weight in a distant band can pull a mark far out, and the centre too.", "In reality the 5f states of Pu are much changed by spin–orbit coupling and by correlation, which are left out, so their figures are only a rough guide.", "The shares of the highest filled and the lowest empty state are means over any states that are degenerate with them. Those within 0.3 eV can differ, since a flatter band nearby can outweigh that state.", "The rest of the states lies in shells that aren't named, such as most elements' outer s, or in no orbital, as between the atoms. Most metals' empty p shells aren't projected on, so their neighbours' counts and shares take in part of that weight.", "The d shell of Pu is wide enough to take in part of the neighbours' states, so its weight in the filled states can be too high.", "These states are calculated without spin–orbit coupling, which would split Se 4p, and could mix or swap the make-up of the band edges.", "The remaining notes are on the crystal's structure and ground state.", "A partly filled 5f shell has several states in r²SCAN, and a calculation can end in one that is up to 0.1 eV per atom above the lowest, with another gap and another ranking of the magnetic orders.", "r²SCAN puts the filled 5f levels of plutonium too high and the empty ones too low, so the real gap may be much wider than r²SCAN's.", "With spin–orbit coupling a gap in r²SCAN+rVV10 is usually too narrow, so it needn't be nearer the real one than the gap without.", "r²SCAN+rVV10 can choose the wrong magnetic order, or give one to a crystal that really has none."], "caution": "The crystal's structure or ground state is in some doubt; see the notes after the results.", "values": {"filled_shells": {"K 3p": {"electrons_per_atom": 6.0, "centre_eV": -14.3, "lower_mark_eV": -14.8, "upper_mark_eV": -13.9}, "Pu 6d": {"electrons_per_atom": 2.0, "centre_eV": null, "lower_mark_eV": null, "upper_mark_eV": -2.1}, "Pu 5f": {"electrons_per_atom": 5.3, "centre_eV": -0.77, "lower_mark_eV": -2.1, "upper_mark_eV": -0.2}, "Ti 3d": {"electrons_per_atom": 2.5, "centre_eV": -1.98, "lower_mark_eV": -4.6, "upper_mark_eV": 0.0}, "Se 4p": {"electrons_per_atom": 4.7, "centre_eV": -2.69, "lower_mark_eV": -3.9, "upper_mark_eV": -1.7}}, "shares_within_0.3_eV_of_the_valence_band_top_percent": {"Pu 5f": 76, "Ti 3d": 17, "Se 4p": 5, "Pu 6d": 1, "the rest": 1}, "shares_within_0.3_eV_of_the_conduction_band_bottom_percent": {"Pu 5f": 62, "Ti 3d": 26, "Se 4p": 6, "Pu 6d": 4, "the rest": 3}, "shares_of_the_highest_filled_state_percent": {"Ti 3d": 65, "Pu 5f": 20, "Se 4p": 12, "Pu 6d": 1, "the rest": 2}, "shares_of_the_lowest_empty_state_percent": {"Ti 3d": 73, "Pu 6d": 12, "Se 4p": 8, "the rest": 7}, "other_spins_edge_below_the_valence_band_top_eV": 1.3, "other_spins_edge_above_the_conduction_band_bottom_eV": 0.58, "top_and_bottom_have_opposite_spins": false}, "structure": {"cell": {"a": 8.379, "c": 22.554}, "sites": [["K", "3a", 0, 0, 0], ["K", "9e", 0.5, 0, 0], ["Pu", "9d", 0.5, 0, 0.5], ["Ti", "3b", 0, 0, 0.5], ["Se", "6c", 0, 0, 0.2384], ["Se", "18h", 0.1562, 0.8438, 0.5671]], "relaxed_in": "r²SCAN+rVV10", "starting_structure": "a calculated one from the Alexandria database"}, "ground_state": {"method": "r²SCAN+rVV10", "program": "our DFT code", "energy_above_hull_meV_per_atom": 26, "magnetic_order": "ferromagnetic", "kind_of_order_is_decided_in_this_method": false}, "notes_on_the_results": {"notes": ["Part of Pu 6d lies far down, among the s bands, which pull its lower mark down to −12.7 eV, and can pull its centre too, which comes out at −4.66 eV, so neither is given as a value.", "The highest energy at which K 3p holds most of the states is −14.06 eV, and the next band begins 0.60 eV above that.", "The remaining notes are on the crystal's structure and ground state.", "The ground state's moments on plutonium are the spins alone, without the orbital moments that spin–orbit coupling brings. The real moments on plutonium, and their order, may be quite different, or they may vanish.", "The magnetic order is undecided, since the runs disagree on how the lowest states rank.", "The magnetic order is in doubt, since the runs that ranked the orders may have filled the orbitals differently."]}, "run_times": {"this_property": ["Our DFT code, r²SCAN+rVV10 single point with density of states, 2 runs (16 atoms, 8×8×8 k-mesh for the density of states, spin-polarised): 2.7 min (5×5×5 k-mesh) and 4.2 min (6×6×6 k-mesh) on 16 vCPUs (Intel Xeon)."]}}